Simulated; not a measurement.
{"formula": "YCr2Fe10", "space_group": "Immm", "property": "electric field gradients and quadrupole couplings", "method": {"name": "r²SCAN", "program": "dft", "known_error": "In our tests on 74 crystals, none a known magnet or with a U, 83 quadrupole couplings lay typically 10% from the measured ones, but small ones can be far off, and in four salts with nearly degenerate d orbitals Fe's Mössbauer splittings were mostly 1.6 to 3 times too large."}, "notes": ["The gradients are for atoms at rest. Vzz is the tensor's principal value of largest size. A coupling is the size of eQVzz/h, for the isotope's tabulated quadrupole moment Q (Stone, IAEA, INDC(NDS)-0833, 2021). A site's number counts its element's sites in the structure's order.", "The remaining notes are on the crystal's structure and ground state.", "r²SCAN puts the magnetic metals Cr, Fe and Co too low in energy beside many of their compounds, so one that has been made can seem unstable, most of all where that element is among its competing phases.", "r²SCAN can give a metal moments that are too large, or that the real one lacks, and can choose the wrong order."], "caution": "Some of these results are doubtful; see the notes after them.", "structure": {"cell": {"a": 4.821, "b": 8.473, "c": 8.472}, "sites": [["Y", "2a", 0, 0, 0], ["Cr", "4i", 0, 0, 0.369], ["Fe", "4g", 0, 0.3555, 0], ["Fe", "4h", 0, 0.2936, 0.5], ["Fe", "4j", 0.5, 0, 0.2312], ["Fe", "8k", 0.25, 0.25, 0.25]], "relaxed_in": "r²SCAN", "starting_structure": "a calculated one from the Materials Project"}, "values": {"sites": {"Y": {"Vzz_1e21_V_per_m2": 2.75, "asymmetry": 0.29}, "Cr": {"Vzz_1e21_V_per_m2": -1.93, "asymmetry": 0.43, "Vzz_axis": "at 90° to its shortest bond (to Cr)", "isotope": "53Cr", "quadrupole_coupling_size_MHz": 7.01, "highest_NQR_line_MHz": 3.61}, "Fe1": {"Vzz_1e21_V_per_m2": 2.3, "asymmetry": 0.95}, "Fe2": {"Vzz_1e21_V_per_m2": -6.41, "asymmetry": 0.87}, "Fe3": {"Vzz_1e21_V_per_m2": -6.24, "asymmetry": 0.06}, "Fe4": {"Vzz_1e21_V_per_m2": -3.95, "asymmetry": 0.94}}}, "ground_state": {"method": "r²SCAN", "program": "dft", "energy_above_hull_meV_per_atom": 104, "magnetic_order": "ferrimagnetic"}, "notes_on_the_results": {"notes": ["By Löwdin's projections, Cr's d orbitals hold 5.01 electrons, and dxy + dx²−y² − (dxz + dyz)/2 − dz² is +0.08, with z along the axis of Vzz. These counts move charge from anions to cations, so they compare only between sites with like neighbours, and to about 0.03 electron. A positive imbalance makes Vzz more positive, but uneven p orbitals, which aren't counted, often outweigh it.", "At Y, Fe1, Fe2, Fe3 and Fe4, a coarser mesh of k-points may change the gradient by up to a quarter, or by 0.04 × 10²¹ V/m² where it is small.", "The gradients are those of the magnetic state, whose order, uneven filling of the orbitals or slight distortion can give a site a gradient or an asymmetry that the structure's symmetry forbids. Where it makes a site's atoms differ, the largest is given. Vzz runs from −1.93 to +1.37 at Cr and from −6.24 to −4.44 at Fe3. An NQR line leaves out the hyperfine field of that order, which would split it.", "Where the asymmetry is near 1, Vzz's sign and axis say little.", "The remaining notes are on the crystal's structure and ground state.", "In its magnetic order, a distortion shifts atoms by up to 0.05 Å, which is averaged out in the structure that is given."]}, "run_times": {"this_property": ["r²SCAN single point with electric field gradients, 2 runs (13 atoms, spin-polarised): 1.7 min (500 k-points) and 3.9 min (1,215 k-points) on 16 vCPUs (AMD EPYC).", "r²SCAN single point (13 atoms, 500 k-points, spin-polarised): 2.2 min on 16 vCPUs (AMD EPYC).", "Together these used 2.1 vCPU-hours."]}}